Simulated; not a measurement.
{"material": "amorphous Tm₀.₈Y₀.₂O₁.₅ on monolayer WS₂", "family": "amorphous insulators on monolayer channels", "design": {"channel": "WS2", "host": "Tm", "guest": "Y", "share": 0.2, "nitrogen": 0}, "what": "one periodic stack of amorphous Tm₀.₈Y₀.₂O₁.₅ and monolayer WS₂, with two interfaces", "formula": "Tm35W12Y9H8O70S24", "method": "A stack is periodic, with one perfect trigonal prismatic sheet of 12 formula units between the two faces of a film of the insulator. The film was melted and quenched alone by the learned potential PET-MAD, with every mass set to 25 u, and four hydrogens on each face, which extra anions balance (two H₂O in an oxide). Restraints kept it within 21 Å, the anions apart, and each hydrogen on an anion near its face. That potential, with D3's dispersion, laid the sheet on the film and set the stack's height. Then r²SCAN+rVV10 relaxed its atoms for up to about eight steps at Γ, and r²SCAN at one other k-point lined up the sheet and the film's middle by the potentials at their atoms. The insulator's edges are medians over 6 cells of the glass alone, which PET-MAD quenched and r²SCAN relaxed. They are from PBE0 with 1/ε∞ of exact exchange, in one snapshot of PET-MAD's zero-point and 300 K vibrations. The sheet is cut from the 2H crystal, as r²SCAN+rVV10 relaxes that. Its edges are the free sheet's in HSE06, each moved as spin–orbit coupling moves r²SCAN's. The code is our DFT code, but for the crystal, the spin–orbit shifts and the glass's ε∞, which are VASP's.", "check_against_measurements": {"summary": "This method failed its check, against 20 barriers for holes by photoemission on MoS₂ and WS₂ of one or more layers. A change of insulator was 1.31 eV off (root mean square), where 0.5 was allowed and predicting no change gives 1.28. The values were 1.0 eV off, and the worst, one each of TiO₂ and ZnO, 2.5 eV. Three changes of channel on silica were 0.95 eV off, against 0.57. Six conduction edges by internal photoemission were from 0.4 eV too low to 1.4 eV too high. These figures are from before hydrogen was tethered to the anions in the melt. The channel's gap, which the barrier for electrons subtracts, is unchecked, as are the density, the permittivity and the bonds.", "properties": {}}, "known_limit": "Where our DFT code holds a lanthanide's 4f shell in the core, it uses pslibrary's PAW files with an added f projector. That projector was set by agreement with VASP, so a repeat in VASP isn't wholly independent.", "caveats": ["The barriers rest on the dipoles of the film's faces, which the potential and the assumed amount of hydrogen set, and the standard errors leave that out. The potential feels no long-range field, and nothing keeps a film unpolarised. So a stack's barriers are for the film's middle, between faces whose own can differ by 2 eV. An insulator that is grown on a sheet may meet it quite differently, and its screening of the sheet's gap isn't included.", "A stack has a gap if r²SCAN gives it over 0.3 eV at its one k-point. The others are averaged in, and the mean is unsound if they are the majority.", "The learned potential treated Tm as Lu. DFT has Tm with its 4f shell in the core, so the edges leave out any 4f levels.", "By our own rule, a cell is partly crystallised if its cations' strongest Bragg peak is over half a perfect crystal's. Glassy ones have 0.15 to 0.4 of it, and some lie between.", "The hybrid's gaps of these glasses can miss those of real films by about 2 eV either way. Silica's is 9.9 eV against a measured 8.9 (Afanas'ev and Stesmans, 2000).", "The quick quench leaves defects in some films, such as molecules of water, or silicon with under four anions."], "this_stack": {"electron_barrier_ev": 2.848, "hole_barrier_ev": 0.761, "r2scan_gap_at_one_k_point_ev": 1.72}, "mean_of_all_stacks": {"electron_barrier_ev": 3.063, "hole_barrier_ev": 0.546, "percent_with_a_gap": 100.0}, "partly_crystallised": false, "strongest_bragg_peak_of_the_cations": 0.47, "closest_pair_across_without_hydrogen": {"atoms": "S–O", "angstrom": 2.92}, "hydrogens_on_no_anion": 0, "oxygens_with_two_or_more_hydrogens": 0, "quench_ps": 14.4, "structure_from_learned_potential": {"lattice_angstrom": [[10.97, 0.0, 0.0], [-5.485, 9.5, 0.0], [0.0, 0.0, 23.125]], "sites_fractional": [["W", 0.1748, 0.6578, 0.0702], ["S", 0.8424, 0.3248, 0.002], ["S", 0.841, 0.3251, 0.1371], ["W", 0.342, 0.9923, 0.0703], ["S", 0.0074, 0.6588, 0.0029], ["S", 0.0068, 0.6602, 0.1353], ["W", 0.1734, 0.1582, 0.0711], ["S", 0.8398, 0.8244, 0.0016], ["S", 0.8417, 0.827, 0.1365], ["W", 0.3401, 0.4926, 0.0705], ["S", 0.0092, 0.159, 0.002], ["S", 0.006, 0.1581, 0.1377], ["W", 0.5083, 0.8251, 0.0702], ["S", 0.1749, 0.4925, 0.0018], ["S", 0.1733, 0.4918, 0.1383], ["W", 0.5081, 0.3254, 0.0701], ["S", 0.1773, 0.9943, 0.0031], ["S", 0.1741, 0.9911, 0.1377], ["W", 0.6743, 0.6579, 0.0698], ["S", 0.3393, 0.325, 0.0039], ["S", 0.3416, 0.326, 0.1384], ["W", 0.8408, 0.9923, 0.0692], ["S", 0.5078, 0.6573, 0.0025], ["S", 0.5083, 0.659, 0.1377], ["W", 0.6752, 0.1585, 0.0692], ["S", 0.3411, 0.8237, 0.0036], ["S", 0.3413, 0.8258, 0.1378], ["W", 0.8402, 0.4902, 0.069], ["S", 0.5086, 0.1602, 0.0021], ["S", 0.5089, 0.1588, 0.1374], ["W", 0.008, 0.8273, 0.0693], ["S", 0.6733, 0.4916, 0.0021], ["S", 0.676, 0.491, 0.1369], ["W", 0.0086, 0.3256, 0.0699], ["S", 0.6734, 0.991, 0.0015], ["S", 0.6751, 0.9929, 0.1371], ["Tm", 0.8943, 0.4593, 0.4332], ["O", 0.7987, 0.8544, 0.5209], ["Tm", 0.0048, 0.7935, 0.6828], ["Tm", 0.3315, 0.8411, 0.7027], ["O", 0.3205, 0.1159, 0.8149], ["O", 0.6226, 0.3368, 0.771], ["Tm", 0.7733, 0.8204, 0.336], ["O", 0.0546, 0.0766, 0.7887], ["O", 0.9373, 0.7426, 0.5823], ["O", 0.7923, 0.4975, 0.3659], ["Y", 0.4494, 0.5226, 0.2756], ["O", 0.9869, 0.2767, 0.3101], ["Tm", 0.1023, 0.1974, 0.3539], ["Tm", 0.1227, 0.8528, 0.3342], ["O", 0.0115, 0.1898, 0.5647], ["Tm", 0.7841, 0.5289, 0.2801], ["O", 0.1392, 0.7004, 0.6534], ["O", 0.2399, 0.7524, 0.3484], ["Tm", 0.2649, 0.1169, 0.4518], ["O", 0.7945, 0.2352, 0.4266], ["Y", 0.9298, 0.0639, 0.4822], ["O", 0.836, 0.8456, 0.6853], ["O", 0.3053, 0.9917, 0.2698], ["Tm", 0.6113, 0.5017, 0.3992], ["O", 0.989, 0.5518, 0.2589], ["Y", 0.2091, 0.9483, 0.5663], ["O", 0.214, 0.9414, 0.7242], ["O", 0.0428, 0.7456, 0.4189], ["O", 0.9024, 0.3782, 0.7738], ["O", 0.1209, 0.2486, 0.6901], ["O", 0.4445, 0.3566, 0.8848], ["Tm", 0.35, 0.6824, 0.5911], ["Tm", 0.5221, 0.2192, 0.8603], ["O", 0.677, 0.645, 0.2473], ["Y", 0.5212, 0.5498, 0.8324], ["Tm", 0.2238, 0.2512, 0.605], ["O", 0.1499, 0.2465, 0.4451], ["Tm", 0.7302, 0.7498, 0.5994], ["Tm", 0.5039, 0.8844, 0.8333], ["O", 0.389, 0.9084, 0.6032], ["O", 0.3913, 0.317, 0.6694], ["O", 0.3208, 0.9533, 0.4797], ["O", 0.9751, 0.7522, 0.7756], ["Tm", 0.6035, 0.0356, 0.5788], ["O", 0.9145, 0.3766, 0.616], ["O", 0.7446, 0.643, 0.8458], ["Y", 0.1389, 0.5145, 0.312], ["O", 0.4207, 0.7056, 0.6807], ["O", 0.1196, 0.0303, 0.6351], ["O", 0.6425, 0.5092, 0.6003], ["O", 0.4783, 0.5004, 0.47], ["O", 0.4171, 0.7262, 0.4214], ["O", 0.3735, 0.9643, 0.8853], ["O", 0.3074, 0.3557, 0.7837], ["O", 0.2204, 0.079, 0.36], ["Y", 0.2195, 0.2186, 0.8662], ["O", 0.8972, 0.0312, 0.3844], ["Tm", 0.4604, 0.8082, 0.3337], ["O", 0.6391, 0.1104, 0.8411], ["O", 0.5361, 0.0413, 0.366], ["O", 0.2324, 0.4605, 0.6149], ["O", 0.5421, 0.3968, 0.3105], ["O", 0.4157, 0.6617, 0.8633], ["O", 0.1048, 0.3342, 0.8609], ["O", 0.4931, 0.2589, 0.4289], ["O", 0.5335, 0.6996, 0.5634], ["O", 0.2927, 0.7791, 0.7932], ["O", 0.5554, 0.65, 0.3483], ["Y", 0.0107, 0.4925, 0.6928], ["O", 0.7448, 0.3844, 0.886], ["Tm", 0.8719, 0.8565, 0.8144], ["O", 0.2516, 0.5827, 0.5104], ["O", 0.6769, 0.9327, 0.3034], ["Tm", 0.2442, 0.1522, 0.7325], ["Tm", 0.0333, 0.2627, 0.7738], ["Tm", 0.6352, 0.842, 0.7138], ["O", 0.8442, 0.5537, 0.6841], ["Tm", 0.6115, 0.4488, 0.6941], ["Tm", 0.7018, 0.1836, 0.7598], ["Tm", 0.9284, 0.0701, 0.6544], ["O", 0.6901, 0.2577, 0.2798], ["O", 0.56, 0.5898, 0.7313], ["Tm", 0.0644, 0.4085, 0.5524], ["Tm", 0.2895, 0.4812, 0.4338], ["O", 0.3274, 0.1903, 0.5432], ["Tm", 0.9062, 0.7484, 0.4819], ["O", 0.749, 0.7307, 0.4219], ["O", 0.1729, 0.4968, 0.7503], ["O", 0.8397, 0.1131, 0.7276], ["Y", 0.4621, 0.1719, 0.3244], ["O", 0.2729, 0.4102, 0.3425], ["Tm", 0.5409, 0.3686, 0.5253], ["Tm", 0.7754, 0.1402, 0.3387], ["O", 0.0726, 0.9722, 0.4953], ["Tm", 0.1852, 0.8873, 0.8199], ["Tm", 0.2221, 0.7265, 0.4434], ["Tm", 0.8395, 0.5293, 0.8139], ["Tm", 0.8427, 0.515, 0.5814], ["Tm", 0.3315, 0.4797, 0.7048], ["O", 0.7112, 0.9538, 0.6267], ["O", 0.0495, 0.6414, 0.8665], ["Tm", 0.5752, 0.1129, 0.4539], ["O", 0.9206, 0.7665, 0.3007], ["O", 0.6321, 0.9731, 0.4973], ["O", 0.5402, 0.9703, 0.7366], ["O", 0.0455, 0.9404, 0.8809], ["Tm", 0.5903, 0.7543, 0.4756], ["Y", 0.1981, 0.5607, 0.8414], ["O", 0.6228, 0.2259, 0.5429], ["O", 0.9935, 0.5434, 0.5161], ["O", 0.7479, 0.5119, 0.4872], ["O", 0.6728, 0.8466, 0.8039], ["O", 0.3458, 0.6437, 0.2702], ["O", 0.1032, 0.5027, 0.4075], ["H", 0.0258, 0.5956, 0.2219], ["H", 0.3217, 0.9523, 0.2355], ["H", 0.6981, 0.231, 0.2409], ["H", 0.7252, 0.713, 0.2172], ["H", 0.7877, 0.3269, 0.8906], ["H", 0.021, 0.6342, 0.9065], ["H", 0.3563, 0.9305, 0.9245], ["H", 0.0247, 0.8964, 0.9183]]}, "structure_after_r2scan": {"lattice_angstrom": [[10.97, 0.0, 0.0], [-5.485, 9.5, 0.0], [0.0, 0.0, 23.125]], "sites_fractional": [["W", 0.1784, 0.6608, 0.0724], ["S", 0.8465, 0.3273, 0.0031], ["S", 0.8447, 0.3279, 0.1391], ["W", 0.3455, 0.9952, 0.0724], ["S", 0.0122, 0.6622, 0.0041], ["S", 0.0102, 0.6633, 0.1375], ["W", 0.1779, 0.1616, 0.0732], ["S", 0.8434, 0.8279, 0.0035], ["S", 0.8458, 0.8293, 0.1388], ["W", 0.3445, 0.4957, 0.0725], ["S", 0.0127, 0.1616, 0.004], ["S", 0.0102, 0.1611, 0.1403], ["W", 0.5128, 0.828, 0.0725], ["S", 0.1787, 0.4954, 0.0039], ["S", 0.177, 0.4942, 0.1405], ["W", 0.5119, 0.3287, 0.0715], ["S", 0.1815, 0.9981, 0.0046], ["S", 0.1778, 0.994, 0.1403], ["W", 0.6781, 0.66, 0.0717], ["S", 0.3428, 0.3283, 0.0052], ["S", 0.3462, 0.3295, 0.1409], ["W", 0.8445, 0.9953, 0.0715], ["S", 0.5115, 0.6607, 0.0041], ["S", 0.5125, 0.6614, 0.14], ["W", 0.6789, 0.1616, 0.071], ["S", 0.3453, 0.8262, 0.0056], ["S", 0.3454, 0.8279, 0.1405], ["W", 0.844, 0.4931, 0.0704], ["S", 0.5117, 0.1626, 0.0036], ["S", 0.5129, 0.1623, 0.1395], ["W", 0.0123, 0.8305, 0.071], ["S", 0.6772, 0.4941, 0.0027], ["S", 0.6798, 0.4927, 0.1388], ["W", 0.0121, 0.3281, 0.0718], ["S", 0.6774, 0.9937, 0.0034], ["S", 0.679, 0.9961, 0.1399], ["Tm", 0.8788, 0.4327, 0.436], ["O", 0.7935, 0.8532, 0.5166], ["Tm", 0.0054, 0.7962, 0.6842], ["Tm", 0.3302, 0.8415, 0.7017], ["O", 0.3232, 0.122, 0.8146], ["O", 0.6242, 0.3445, 0.7722], ["Tm", 0.7696, 0.811, 0.3349], ["O", 0.0581, 0.0823, 0.7881], ["O", 0.9409, 0.7539, 0.5826], ["O", 0.7951, 0.4879, 0.3675], ["Y", 0.444, 0.5152, 0.2774], ["O", 0.9777, 0.2674, 0.3083], ["Tm", 0.0976, 0.1892, 0.3508], ["Tm", 0.1231, 0.8525, 0.3303], ["O", 0.0096, 0.1916, 0.5641], ["Tm", 0.7782, 0.514, 0.281], ["O", 0.1353, 0.7013, 0.6519], ["O", 0.2265, 0.7375, 0.3449], ["Tm", 0.2582, 0.1087, 0.4506], ["O", 0.7906, 0.2087, 0.4316], ["Y", 0.9272, 0.0664, 0.4809], ["O", 0.8383, 0.8495, 0.6891], ["O", 0.3143, 0.987, 0.2678], ["Tm", 0.6095, 0.4931, 0.3997], ["O", 0.9773, 0.5301, 0.2523], ["Y", 0.2036, 0.9464, 0.5667], ["O", 0.2141, 0.9431, 0.7252], ["O", 0.0577, 0.7791, 0.4159], ["O", 0.9033, 0.3826, 0.7728], ["O", 0.1226, 0.2553, 0.69], ["O", 0.4459, 0.3626, 0.8868], ["Tm", 0.3546, 0.6864, 0.588], ["Tm", 0.525, 0.227, 0.8586], ["O", 0.6699, 0.6302, 0.2457], ["Y", 0.5229, 0.5567, 0.8316], ["Tm", 0.2235, 0.2538, 0.6032], ["O", 0.1449, 0.2395, 0.4417], ["Tm", 0.7333, 0.7564, 0.5975], ["Tm", 0.5051, 0.8902, 0.8323], ["O", 0.387, 0.9111, 0.6053], ["O", 0.3934, 0.3225, 0.6677], ["O", 0.3167, 0.9489, 0.4808], ["O", 0.9781, 0.7573, 0.7769], ["Tm", 0.6029, 0.0384, 0.583], ["O", 0.9116, 0.3811, 0.6122], ["O", 0.7455, 0.648, 0.8441], ["Y", 0.1289, 0.5048, 0.3108], ["O", 0.4199, 0.7081, 0.6784], ["O", 0.1222, 0.0369, 0.6367], ["O", 0.6491, 0.5102, 0.6001], ["O", 0.4732, 0.4918, 0.468], ["O", 0.4075, 0.7202, 0.4192], ["O", 0.3785, 0.9739, 0.8868], ["O", 0.3096, 0.3618, 0.7838], ["O", 0.2238, 0.0805, 0.3558], ["Y", 0.2217, 0.2258, 0.8638], ["O", 0.8925, 0.0215, 0.3819], ["Tm", 0.4514, 0.7999, 0.332], ["O", 0.6423, 0.1172, 0.8394], ["O", 0.5323, 0.0316, 0.3652], ["O", 0.2249, 0.465, 0.6148], ["O", 0.5426, 0.3923, 0.3108], ["O", 0.4159, 0.6662, 0.8646], ["O", 0.1054, 0.3392, 0.8615], ["O", 0.4904, 0.2484, 0.4269], ["O", 0.5319, 0.6834, 0.5627], ["O", 0.2951, 0.7841, 0.794], ["O", 0.5476, 0.6436, 0.3482], ["Y", 0.013, 0.4923, 0.69], ["O", 0.7503, 0.3912, 0.8869], ["Tm", 0.8731, 0.8638, 0.8114], ["O", 0.2531, 0.5787, 0.5083], ["O", 0.6712, 0.9223, 0.3018], ["Tm", 0.2465, 0.1558, 0.7312], ["Tm", 0.0325, 0.2677, 0.7735], ["Tm", 0.6338, 0.8401, 0.7133], ["O", 0.8483, 0.5577, 0.6865], ["Tm", 0.6144, 0.4556, 0.6937], ["Tm", 0.7016, 0.1886, 0.7573], ["Tm", 0.9306, 0.0717, 0.6547], ["O", 0.691, 0.2559, 0.2808], ["O", 0.5607, 0.5959, 0.7306], ["Tm", 0.0644, 0.411, 0.5501], ["Tm", 0.2851, 0.475, 0.4313], ["O", 0.3252, 0.1888, 0.5418], ["Tm", 0.9077, 0.7494, 0.4785], ["O", 0.7444, 0.7203, 0.4199], ["O", 0.1741, 0.5025, 0.75], ["O", 0.84, 0.1175, 0.7264], ["Y", 0.4612, 0.1676, 0.3258], ["O", 0.2641, 0.404, 0.3401], ["Tm", 0.5409, 0.3661, 0.5267], ["Tm", 0.7695, 0.1262, 0.3404], ["O", 0.0687, 0.9748, 0.4975], ["Tm", 0.1867, 0.8923, 0.8201], ["Tm", 0.2088, 0.717, 0.4427], ["Tm", 0.8435, 0.5363, 0.8119], ["Tm", 0.8523, 0.5293, 0.5804], ["Tm", 0.3309, 0.4837, 0.7036], ["O", 0.7126, 0.948, 0.6254], ["O", 0.0527, 0.6477, 0.8668], ["Tm", 0.5566, 0.0904, 0.4557], ["O", 0.9168, 0.7539, 0.2966], ["O", 0.6024, 0.9504, 0.5038], ["O", 0.5404, 0.9727, 0.7353], ["O", 0.0454, 0.9458, 0.8811], ["Tm", 0.5822, 0.744, 0.4747], ["Y", 0.1995, 0.5662, 0.8405], ["O", 0.6173, 0.2186, 0.5395], ["O", 0.0034, 0.5633, 0.5109], ["O", 0.7465, 0.5066, 0.4867], ["O", 0.6696, 0.8475, 0.8041], ["O", 0.3376, 0.6332, 0.2665], ["O", 0.0913, 0.4919, 0.4072], ["H", 0.03, 0.6168, 0.231], ["H", 0.3391, 0.9442, 0.2372], ["H", 0.7112, 0.2316, 0.2433], ["H", 0.7309, 0.7087, 0.2216], ["H", 0.7904, 0.3302, 0.8868], ["H", 0.0171, 0.6341, 0.9059], ["H", 0.3589, 0.9375, 0.9256], ["H", 0.02, 0.8949, 0.9171]]}, "definitions": "The barrier for holes is the channel's valence edge less the insulator's, and that for electrons is the insulator's conduction edge less the channel's. By our own rule, the glass's valence edge passes over one filled level for every 20 anions, which in oxides usually puts it 0.2 to 0.7 eV under the highest, and with nitrogen can put it further. Its conduction edge passes over up to as many empty levels that are spread over fewer than ten atoms.", "run_times": ["r²SCAN and HSE06 on the channel in our DFT code, 2 runs (3 to 12 atoms): 22 to 28 s each on 16 vCPUs (AMD EPYC, Intel Xeon).", "melt, quench and vibrations of the glass with PET-MAD, 6 runs (100 atoms): 1,908 to 2,593 s each on 4 vCPUs (AMD EPYC).", "r²SCAN relaxation of the glass in our DFT code, 6 runs (100 atoms): 196 to 420 s each on 16 vCPUs (AMD EPYC).", "levels of the glass in our DFT code, once with HSE06 and twice with dielectric-dependent PBE0, 6 runs (100 atoms): 284 to 430 s each on 16 vCPUs (AMD EPYC, Intel Xeon).", "melt and quench of the film with PET-MAD, 16 runs (122 atoms): 1,305 to 2,441 s each on 4 vCPUs (AMD EPYC).", "relaxation of the sheet on the film with PET-MAD and D3, 16 runs (158 atoms): 362 to 677 s each on 4 vCPUs (AMD EPYC, Intel Xeon).", "r²SCAN+rVV10 relaxation of the stack in our DFT code, 16 runs (158 atoms): 66 to 183 s each on 16 vCPUs (AMD EPYC, Intel Xeon)."]}